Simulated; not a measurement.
{"formula": "GdMg2", "space_group": "Fd-3m", "property": "surface energy and work function", "of": {"face": "(1 1 1)", "terminations": ["Gd, with Mg at 0.63 Å beneath it as cut", "3 Mg, with Gd at 1.86 Å beneath it as cut"]}, "method": {"name": "r²SCAN on a slab", "program": "dft", "known_error": "In our r²SCAN tests on four faces of Fe and Ni, work functions were 0.25 to 1.0 eV too low, and Fe's mean surface energy matched measurement; other magnets' are untested."}, "notes": ["The slab was started in the crystal's magnetic order, and no other was tried at the face.", "The surface stress is rough: in our test on one face of a metal, it went from 0.8 to 1.9 N/m with the mesh and the thickness.", "The moments are sizes, for each element's outermost atoms, however deep those lie. Each is within a sphere whose radius is about 0.4 of its atom's shortest bond, so a change in that bond at the face changes the value by that alone.", "The cut breaks 28.2 Gd–Mg (3.56 to 3.58 Å), 9.4 Mg–Mg (3.04 Å) and 3.1 Gd–Gd (3.71 Å) bonds per nm², for the two new faces together.", "The slab's two sides differ, so its energy and stress are their means, and any pair of numbers is in the order of the terminations.", "The slab is bare and stoichiometric. A learned potential (PET-OMat, with Tb for Gd) chose its cut and starting positions, from which r²SCAN relaxed it, with its middle held. A reconstruction may have been missed, and no other thickness was tried.", "The remaining notes are on the crystal's structure and ground state.", "r²SCAN can choose the wrong magnetic order in a metal."], "caution": "The crystal's structure or ground state is in some doubt; see the notes after the results.", "values": {"mean_surface_energy_J_per_m2": 0.92, "work_function_eV": [3.23, 3.73], "mean_tensile_surface_stress_averaged_over_directions_N_per_m": 0.3, "outer_atoms_move_out_from_slab_middle_A": [{"Gd": -0.19}, {"Mg": -0.11}], "moment_within_spheres_of_topmost_atoms_μB": [{"Gd": 7.82}, {"Gd": 7.75}], "their_moment_within_spheres_in_the_crystal_μB": [{"Gd": 7.65}, {"Gd": 7.65}]}, "structure": {"origin_choice": 2, "cell": {"a": 8.599}, "sites": [["Gd", "8a", 0.125, 0.125, 0.125], ["Mg", "16d", 0.5, 0.5, 0.5]], "relaxed_in": "r²SCAN", "starting_structure": "a measured one from the Crystallography Open Database", "slab": {"atoms": 24, "thickness_A": 19.9, "surface_cell": {"a": 6.07, "b": 6.07, "gamma": 120.0}}}, "ground_state": {"method": "r²SCAN", "program": "dft", "energy_above_hull_meV_per_atom": 0, "magnetic_order": "antiferromagnetic"}, "notes_on_the_results": {"notes": ["Another cut of this face gives 1.04 J/m², as the mean of its two sides.", "The remaining notes are on the crystal's structure and ground state.", "In its magnetic order, a distortion shifts atoms by up to 0.01 Å, which is averaged out in the structure that is given."]}, "run_times": {"this_property": ["The learned potential PET-OMat, first guess at the structure, which DFT may not use (12 atoms): 9 s on 4 vCPUs (Intel Xeon).", "The learned potential PET-OMat, screening and relaxations of candidate slabs, 4 runs (at most 96 atoms): from 37 s (1 face) to 2.0 min (7 faces) on 16 vCPUs (AMD EPYC), summing to 4.3 min.", "r²SCAN relaxation in a fixed cell, 6 runs (spin-polarised, cell with vacuum): from 64 s (24 atoms, 36 k-points, 5 steps) to 4.8 min (48 atoms, 24 k-points, 4 steps) on 16 vCPUs (AMD EPYC), summing to 17 min.", "r²SCAN single point, 10 runs (spin-polarised): from 40 s (12 atoms, 567 k-points) to 6.5 min (48 atoms, 54 k-points, cell with vacuum) on 16 vCPUs (AMD EPYC), summing to 27 min.", "Together these used 13 vCPU-hours.", "These runs were for 6 cuts of its faces together."]}}